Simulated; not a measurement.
{"formula": "Sr2YTaO6", "space_group": "P2_1/c", "property": "point defect", "of": {"defect": "Y on Sr's site"}, "method": {"name": "HSE06 supercell at one k-point, with the atoms held where r²SCAN left them after a search in PBEsol, and corrected for its size", "program": "VASP 6.6.1, with our DFT code for the band gap and the permittivities, and pydefect 0.10.1 for the correction", "known_error": "This sort of defect wasn't checked systematically, but donors' levels deeper than 0.1 eV were 0.3 eV from measured ones on average, and anion vacancies' 0.5 eV."}, "notes": ["Charges from +1 to −1 were calculated, in a supercell of 80 atoms whose images lie 11.6 Å apart. There, at one mean-value k-point, away from Γ, VASP relaxed ten defect structures with PBEsol, and then, with r²SCAN, the best at each charge that the defect held. A relaxation stops, often at its first step in the second functional, once it is predicted to gain under 4 meV more in the first or 8 meV in the second, and that gain is counted. One that runs out of steps may have up to 50 meV left. The size correction (after Kumagai and Oba) uses a static permittivity of 24 to 29 by axis.", "Only the nearest neighbours are listed, so longer bonds may be left out.", "In such a compound of Ta, HSE06's gap may be too wide as well as too narrow, and the levels' depths err with it.", "The remaining notes are on the crystal's structure and ground state.", "In a wide-gap oxide of Ti, V, Nb, Ta, Mo or W, the gap in r²SCAN is typically 0 to 15% below the measured edge of absorption, by our tests."], "caution": "Some of these results are doubtful; see the notes after them.", "values": {"host_band_gap_eV": 5.47, "stable_charges": [1, 0], "further_charges_may_be_stable": true, "transition_levels": [{"charges": "+1/0", "above_valence_band_eV": null, "below_conduction_band_eV": null}]}, "structure": {"cell": {"a": 5.808, "b": 5.883, "c": 10.069, "beta": 125.03}, "sites": [["Sr", "4e", 0.258, 0.0362, 0.7497], ["Y", "2a", 0, 0, 0], ["Ta", "2d", 0.5, 0, 0.5], ["O", "4e", 0.1848, 0.0237, 0.2655], ["O", "4e", 0.2678, 0.6973, 0.041], ["O", "4e", 0.3502, 0.226, 0.0447]], "relaxed_in": "r²SCAN", "starting_structure": "a measured one from the Crystallography Open Database"}, "ground_state": {"method": "r²SCAN", "program": "our DFT code", "energy_above_hull_meV_per_atom": 0, "magnetic_order": "none"}, "notes_on_the_results": {"notes": ["VASP then ran HSE06 on two of the defect's structures and on the perfect cell, with the atoms held. Those are the states that were stable in r²SCAN or might become so, and the hybrid hasn't tested any other charge. The valence-band top is the perfect cell's highest level, moved by r²SCAN's step from its k-point to the true top, and the gap of 5.5 eV is HSE06's by our DFT code. These values leave out spin–orbit coupling, which narrows the ground state's gap by 0.05 eV.", "As the Fermi level rises through the gap, the defect's charge goes from +1 to 0. (+1/0) isn't settled: at a charge of 0, the study in r²SCAN, with self-interaction taken out, traps its electron, and the hybrid binds it less than that study does, and by under 0.6 eV if at all, on a structure from that study. It isn't known whether the defect can turn negative.", "Counting from the valence-band top, the study from r²SCAN's energies, in the same gap, has (+1/0) at 4.94 eV. That study's energy at a charge of 0 isn't plain r²SCAN's, whose self-interaction tends to spread a carrier. The trapped electron's energy is taken from its orbital, as calculated in the same structure without that carrier.", "At a charge of +1, it has 8 O at 2.33 to 2.92 Å, where Sr had 8 O at 2.51 to 2.92 Å.", "With self-interaction taken out, the study in r²SCAN traps an electron 0.54 eV from the conduction-band bottom, at a charge of 0. Methods can differ by half an eV or more on such a carrier, even on one structure.", "At a charge of −1 the extra electrons spread widely from each of the search's usual starting structures that settled in PBEsol, whose conduction band lies too low. So four distorted starting structures were relaxed again at a k-point where that band lies 0.19 eV higher. None gave a settled structure with those electrons localised in the gap. A DX centre isn't ruled out.", "These further numbers aren't settled. A state at a charge of 0 isn't counted, since a carrier is bound less than in r²SCAN with its self-interaction taken out. If it is counted, then by HSE06's own states, at +1 and 0, (+1/0) lies 0.13 eV below the conduction-band bottom.", "No starting structure put a second electron into the first one's distortion, so a state with two may lie lower than any here, which would deepen its level or add one."]}, "run_times": {"this_property": ["Our DFT code, r²SCAN single point (20 atoms, 36 k-points): 21 s on 4 vCPUs (Intel Xeon).", "Our DFT code, HSE06 single point with band energies (20 atoms, 24 k-points, bands at 4 k-points): 85 s on 16 vCPUs (AMD EPYC).", "Our DFT code, r²SCAN single point with band energies (20 atoms, 64 k-points, bands at 4 k-points): 37 s on 4 vCPUs (Intel Xeon).", "Our DFT code, r²SCAN DFPT Γ-point phonons, permittivity and Born charges with their ground state (20 atoms, 36 k-points, further k-points of its own for the field's response): 33 s on 16 vCPUs (AMD EPYC).", "pydefect, finite-size charge corrections, 16 runs: 2 s each on 4 vCPUs (AMD EPYC), summing to 32 s.", "Its runs, timed or not, include those on the perfect crystal, and the semilocal search for the defect's structures."]}}